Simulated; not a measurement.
{"formula": "PbZnBP2O9", "space_group": "P-1", "property": "orbital make-up of the electronic states", "method": {"name": "r²SCAN, with Löwdin's projections of the states", "program": "our DFT code", "known_error": "In our tests on 61 crystals, our DFT code and VASP agreed within 0.05 eV on a centre and 1 point on a share nine times in ten, but another choice of orbitals often changes a share by 10 to 60% of itself, and typically moves a centre by 0.1 eV, or by 0.3 for an early metal's d and 0.7 for a metal's p."}, "notes": ["Our DFT code projects the states on free atoms' orbitals, made orthogonal by Löwdin's method, and our own script averages over energy, so counts and shares are approximate.", "A shell's centre is the mean energy of the middle 80% of its filled states, over all its element's atoms, and its marks are the means around their 10% and 90% points. Its count includes its share of the bonds, so a formally empty shell has one too.", "What a shell has below the lowest energy that is counted, as in the 2s bands of N, O and F, is left out, so its count can be short.", "In our tests against measurement (in arXiv:1505.05245 and arXiv:2007.11150), r²SCAN put the d states of Zn and Cd 1.6 to 3.2 eV too high.", "Energies are from the valence-band top, and states are counted down to −12 eV, or −17 for Pb 6s and Zn 3d. A shell may have gaps between its marks, so its centre is a mean and needn't be a level. Weight in a distant band can pull a mark far out, and the centre too.", "The shares of the highest filled and the lowest empty state are means over any states that are degenerate with them. Those within 0.3 eV can differ, since a flatter band nearby can outweigh that state.", "The rest of the states lies in shells that aren't named, such as most elements' outer s, or in no orbital, as between the atoms. Most metals' empty p shells aren't projected on, so their neighbours' counts and shares take in part of that weight.", "These states are calculated without spin–orbit coupling, which would split Pb 6p.", "The remaining notes are on the crystal's structure and ground state.", "Where the moments lie on non-metals, the gap in r²SCAN can be far narrower than a hybrid functional's.", "r²SCAN can choose the wrong magnetic order, or give one to a crystal that really has none."], "caution": "The crystal's structure or ground state is in some doubt; see the notes after the results.", "structure": {"cell": {"a": 5.245, "b": 8, "c": 8.216, "alpha": 89.66, "beta": 78.99, "gamma": 88.76}, "sites": [["Pb", "2i", 0.2451, 0.3101, 0.0861], ["Zn", "2i", 0.2204, 0.8149, 0.1962], ["B", "2i", 0.3741, 0.7403, 0.5448], ["P", "2i", 0.2717, 0.9385, 0.8156], ["P", "2i", 0.293, 0.4325, 0.7031], ["O", "2i", 0.0143, 0.0323, 0.1932], ["O", "2i", 0.0423, 0.3699, 0.8092], ["O", "2i", 0.1988, 0.8074, 0.4421], ["O", "2i", 0.2202, 0.6111, 0.6451], ["O", "2i", 0.2913, 0.7938, 0.9388], ["O", "2i", 0.3765, 0.3266, 0.5447], ["O", "2i", 0.4017, 0.0964, 0.8574], ["O", "2i", 0.4361, 0.8768, 0.6453], ["O", "2i", 0.4954, 0.5618, 0.1926]], "relaxed_in": "r²SCAN", "starting_structure": "a calculated one from the Materials Project"}, "values": {"filled_shells": {"Pb 6s": {"electrons_per_atom": 1.9, "centre_eV": -4.89, "lower_mark_eV": -7.4, "upper_mark_eV": -0.6}, "Pb 6p": {"electrons_per_atom": 0.8, "centre_eV": -3.4, "lower_mark_eV": -6.2, "upper_mark_eV": -1.2}, "Zn 3d": {"electrons_per_atom": 9.9, "centre_eV": -3.78, "lower_mark_eV": -5.4, "upper_mark_eV": -1.8}, "B 2p": {"electrons_per_atom": 1.0, "centre_eV": -6.52, "lower_mark_eV": -9.3, "upper_mark_eV": -3.3}, "P 3p": {"electrons_per_atom": 1.1, "centre_eV": -5.42, "lower_mark_eV": -8.1, "upper_mark_eV": -2.6}, "O 2p": {"electrons_per_atom": 5.0, "centre_eV": -3.06, "lower_mark_eV": -7.1, "upper_mark_eV": -0.6}}, "shares_within_0.3_eV_of_the_valence_band_top_percent": {"O 2p": 83, "Zn 3d": 11, "Pb 6s": 4, "Pb 6p": 1, "the rest": 2}, "shares_within_0.3_eV_of_the_conduction_band_bottom_percent": {"O 2p": 94, "B 2p": 1, "Zn 3d": 1, "the rest": 3}, "shares_of_the_highest_filled_state_percent": {"O 2p": 83, "Zn 3d": 11, "Pb 6s": 4, "Pb 6p": 1, "the rest": 2}, "shares_of_the_lowest_empty_state_percent": {"O 2p": 93, "B 2p": 2, "Zn 3d": 1, "the rest": 3}, "other_spins_edge_below_the_valence_band_top_eV": 0.05, "other_spins_edge_above_the_conduction_band_bottom_eV": 4.0, "top_and_bottom_have_opposite_spins": false}, "ground_state": {"method": "r²SCAN", "program": "our DFT code", "energy_above_hull_meV_per_atom": 90, "magnetic_order": "ferromagnetic", "kind_of_order_is_decided_in_this_method": false}, "notes_on_the_results": {"notes": ["The remaining notes are on the crystal's structure and ground state.", "The magnetic order is undecided, since the lowest states are too close to rank with confidence.", "The gap depends on the order: in r²SCAN and on the same k-points, another state, with opposed spins and no net moment, has a gap that is 0.07 eV wider."]}, "run_times": {"this_property": ["Our DFT code, r²SCAN single point with density of states (28 atoms, 60 k-points, 539-point k-mesh for the density of states, spin-polarised): 2.4 min on 16 vCPUs (AMD EPYC)."]}}